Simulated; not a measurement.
{"formula": "Mg6CoVO8", "space_group": "P4/mmm", "property": "relaxed structure and formation energy", "method": {"name": "r²SCAN+U (U = 2.3 eV on Co and 1 eV on V)", "program": "dft", "known_error": "On oxides and halides with a U in our tests, it missed measured formation enthalpies by 0.03 eV per atom and volumes by 1% on average. Its competing phases and elements may have used any of our builds. Put on one zero, their energies agreed within 0.13 meV per atom in nine of ten, but about one magnetic run in fifty ended in another state."}, "notes": ["A learned potential took the relaxation's first steps, and DFT finished it. No distortion of lower symmetry was looked for, except any that an order of spins or orbitals brings, so the crystal may be unstable against one.", "The hull is built from a list of measured and predicted phases of these elements, in the same method. Most of those were relaxed by a learned potential and then loosely by DFT, which in a few left the potential's cell as it was.", "The energies of the metals with a U, and of O₂, F₂ and Cl₂, each have a shift that is fitted to measured formation enthalpies.", "A label such as Mg1 counts that element's sites, in the structure's order.", "The formation energy is relative to hcp Mg, Co's fitted energy, V's fitted energy and O₂'s fitted energy.", "In our tests on oxides, the gap in r²SCAN with a U missed measured ones by 0.5 eV on average, and was about as often too wide as too narrow.", "r²SCAN+U can choose the wrong magnetic order, or give one to a crystal that really has none."], "caution": "Some of these results are doubtful; see the notes after them.", "values": {"formation_energy_eV_per_atom": -2.697, "energy_above_hull_meV_per_atom": 71, "band_gap_eV": 1.15, "density_g_per_cm3": 4.2, "volume_Å3_per_atom": 9.47, "magnetic_order": "antiferromagnetic", "kind_of_order_is_decided_in_this_method": true, "net_moment_μB_per_formula_unit": 0.0, "dimensions_of_bonding": 3, "is_polar": false, "nearest_neighbours_Å": {"Co–O": 2.09, "Mg–O": 2.1, "V–O": 2.12}, "neighbours": {"Mg1, Mg2 and Mg3": "6 O at 2.10 to 2.13 Å [MgO₆ octahedron]", "Co": "6 O (2 at 2.09 and 4 at 2.12 Å) [CoO₆ octahedron]", "V": "6 O (4 at 2.12 and 2 at 2.13 Å) [VO₆ octahedron]", "O1": "4 Mg (2 at 2.12 and 2 at 2.13 Å) and 2 V at 2.12 Å", "O2": "4 Mg (2 at 2.10 and 2 at 2.12 Å) and 2 Co at 2.12 Å", "O3": "6 Mg (2 at 2.11 and 4 at 2.12 Å)", "O4": "1 Co at 2.09 Å, 4 Mg at 2.12 Å and 1 V at 2.13 Å"}, "shortest_distances_of_other_pairs_Å": {"Mg–Mg": 2.98, "Mg–Co": 2.98, "Mg–V": 2.99}, "lowest_mixture_of_other_formulas": [{"formula": "MgO", "space_group": "Fm-3m", "share_of_atoms": 0.75, "formation_energy_eV_per_atom": -3.047, "structure_is_from": "the Materials Project"}, {"formula": "CoV2O4", "space_group": "C2/m", "share_of_atoms": 0.219, "formation_energy_eV_per_atom": -2.209, "structure_is_from": "the Materials Project"}, {"formula": "Co", "share_of_atoms": 0.031}], "energy_above_that_mixture_meV_per_atom": 71}, "structure": {"cell": {"a": 4.235, "c": 8.453}, "sites": [["Mg", "1a", 0, 0, 0], ["Mg", "1b", 0, 0, 0.5], ["Mg", "4i", 0, 0.5, 0.2484], ["Co", "1c", 0.5, 0.5, 0], ["V", "1d", 0.5, 0.5, 0.5], ["O", "2e", 0, 0.5, 0.5], ["O", "2f", 0, 0.5, 0], ["O", "2g", 0, 0, 0.25], ["O", "2h", 0.5, 0.5, 0.2478]], "relaxed_in": "r²SCAN+U (U = 2.3 eV on Co and 1 eV on V)", "before_relaxation": {"source": "a calculated one from the Materials Project", "space_group": "P4/mmm", "cell": {"a": 4.266, "c": 8.629}, "sites": [["Mg", "1a", 0, 0, 0], ["Mg", "1b", 0, 0, 0.5], ["Mg", "4i", 0, 0.5, 0.2473], ["Co", "1c", 0.5, 0.5, 0], ["V", "1d", 0.5, 0.5, 0.5], ["O", "2e", 0, 0.5, 0.5], ["O", "2f", 0, 0.5, 0], ["O", "2g", 0, 0, 0.2488], ["O", "2h", 0.5, 0.5, 0.2511]]}}, "notes_on_the_results": {"notes": ["Through its 6 O, Mg1 shares edges with 8 Mg and 4 Co, and corners with 6 Mg (Mg–O–Mg 180°). Through its 6 O, Mg2 shares edges with 8 Mg and 4 V, and corners with 6 Mg (Mg–O–Mg 180°). Through its 6 O, Mg3 shares edges with 8 Mg, 2 Co and 2 V, and corners with 6 Mg (Mg–O–Mg 179 to 180°). Through its 6 O, Co shares edges with 12 Mg, and corners with 4 Co (Co–O–Co 180°) and 2 V. Through its 6 O, V shares edges with 12 Mg, and corners with 2 Co and 4 V (V–O–V 180°).", "The lowest calculated mixture of competing phases rests on the fitted energy of Co, with which that metal's compounds are usually off by 0.1 eV for each of its atoms, and seldom by over 0.3. Alloys and other metal-rich compounds of Co are left out in r²SCAN+U, and one of them might lower the mixture.", "Occupations of the d shells' natural orbitals, out of 1 for each spin, with U = 2.3 eV on Co and 1 eV on V: Co, majority 1.00 × 3, 0.99 × 2 and minority 0.99 × 2, 0.14, 0.13, 0.07; V, majority 0.99 × 2, 0.97, 0.16, 0.15 and minority 0.14 × 2, 0.06 × 3.", "The electrons with a U may settle in several states, and this is the lowest that a search found in this cell. The orbitals with a U have less symmetry than the starting structure, and the atoms were free to follow.", "Whether the band gap is direct is left open, since the calculated cell, of 32 atoms, is nearly 16 copies of a smaller one, whose bands it folds together."]}, "run_times": {"relaxation_and_ground_state": ["The learned potential PET-OMat, first guess at the structure, which DFT may not use (16 atoms): 19 s on 4 vCPUs (AMD EPYC).", "r²SCAN+U single point (16 atoms, 64 k-points, spin-polarised): 22 s on 4 vCPUs (AMD EPYC).", "r²SCAN+U search for the lowest filling of the orbitals, 2 runs (spin-polarised, light settings): 33 s (32 atoms, 8 k-points) and 2.1 min (16 atoms, 16 k-points) on 4 vCPUs (AMD EPYC).", "r²SCAN+U single point, 5 runs: from 15 s (32 atoms, 24 k-points, spin-polarised, light settings) to 30 s (16 atoms, 64 k-points, spin-polarised) on 4 vCPUs (AMD EPYC), summing to 1.9 min.", "r²SCAN+U single point, 13 runs (spin-polarised): from 10 s (16 atoms, 128 k-points, light settings) to 33 s (32 atoms, 64 k-points, light settings) on 16 vCPUs (AMD EPYC), summing to 4.0 min.", "r²SCAN+U relaxation, 5 runs (spin-polarised): from 22 s (16 atoms, 128 k-points, 5 steps) to 43 s (32 atoms, 140 k-points, 2 steps) on 16 vCPUs (AMD EPYC), summing to 2.5 min.", "r²SCAN+U single point with band energies, 2 runs (32 atoms, 140 k-points, spin-polarised): 32 s (bands at 45 k-points) and 44 s (bands at 98 k-points) on 16 vCPUs (AMD EPYC).", "Together these used 2.4 vCPU-hours."]}}